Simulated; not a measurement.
{"title": "On Ir(111) with an adatom, one Ir atom takes 1 HCOO", "sort": "ligands on a metal's adatom", "process": "A model of a step in thermal atomic layer etching. Materials and reagents are varied systematically, so this pair needn't be a known or workable etch.", "surface": "Ir(111) with an adatom. The reacting atom is the added Ir. It starts with 3 Ir as neighbours.", "notation": "Each energy is that of its equation's right side less the left, so it's negative where energy is released. What isn't in square brackets is a gas.", "series": [{"series": "On metals with an adatom, a metal atom takes 1 HCOO", "what_changes": "the surface", "here": "Ir(111) with an adatom"}, {"series": "On a face-centred cubic metal's (111) face with an adatom, a metal atom takes 1 HCOO", "what_changes": "the metal", "here": "Ir"}, {"series": "On Ir(111) with an adatom, one Ir atom takes 1 of an anionic ligand", "what_changes": "the ligand", "here": "HCOO"}, {"series": "On Ir(111) with an adatom, one Ir atom takes one HCOO after another", "what_changes": "their number", "here": 1}], "method": {"slab": "The slab was cut from the crystal at r²SCAN+rVV10's lattice, with 3 atomic layers, of which the lowest is held at the bulk's places. One further atom sits where the crystal would go on. For this record DFT relaxed all but the 25 held atoms of the slab's 76 (Ir₇₆), in a periodic cell of 13.55 by 13.55 Å at 60° (1.59 nm²) that is 25 Å high.", "dft": "Plane-wave PAW DFT in our DFT code, with a cutoff of 570 eV (around which the plane waves fade out), a 3×3 mesh of k-points centred on Γ, Gaussian smearing of 0.1 eV and a dipole correction. Each gas is one molecule in a box, at the same cutoff. Structures were converged on r²SCAN+rVV10's own forces, to 0.03 eV/Å unless a doubt says otherwise, by our optimiser, in which a learned potential only chooses the next point. Each energy is then a single point with a search for lower electronic states, magnetic ones included. The values in rev-vdW-DF2 and RPBE are such single points on r²SCAN+rVV10's structures, and not those methods' own minima or saddles. RPBE has no dispersion term, so can put a state that dispersion binds, as it does a large adsorbed molecule, far too high.", "search": "Each changed surface was searched with the potential PET-MAD-S 1.6, learned from r²SCAN without spin, with D3(BJ) added, in 144 relaxations from random starts, short hot dynamics and ligands placed anew. The lowest forms were then annealed and ranked again by a second learned potential, for further starts. Only forms in which every ligand is whole and bonded to the reacting atom, and no other metal atom has moved by over 1.6 Å, were counted. Each ligand also had to be no more than 0.3 Å further from the adatom than from the terrace. Molecules' shapes and spins were searched with the learned potential OrbMol-v2. DFT relaxed the lowest one or few of each, and its own lowest is given. A lower form may exist.", "crystal": "The bulk crystal is Ir in the space group Fm-3m, relaxed in r²SCAN+rVV10, with a 21×21×21 mesh of k-points."}, "known_errors": ["This sort of step hasn't been checked against measurements on surfaces.", "A search with twice the effort and another seed led DFT to a form of one of the changed surfaces over 0.1 eV lower in 11 of 46 repeated cases (by up to 1.33 eV). Those repeats were made without any deeper search. On halides, slabs with 1.5 to 2.1 times the atoms changed 12 cases' energies by 0.076 eV on average (2.1% of their mean size), and by at most 0.22. VASP, on the same structures and where it found the same total moments, changed 26 cases' energies by 0.035 eV on average (1.3% of their mean size), and by at most 0.18. A finer k-mesh changed 24 cases' energies by 0.007 eV on average (0.2% of their mean size), and by at most 0.08.", "Molecules and crystals passed our check of the changes between like cases, against measured or tabulated enthalpies, which include the vibrations that these energies lack. r²SCAN+rVV10's mean errors, with their shares of the enthalpies' mean size, were 0.17 eV (5%) for 19 sublimations of halides, 0.10 eV (9%) for 13 gaseous dimers and adducts, 0.31 eV (33%) for 9 gas reactions that each exchange two to four F for Cl (half of it from InF₃ alone) and 0.33 eV (35%) for 4 reactions that form gaseous acetylacetonates. In the first two groups its values mostly lie above the enthalpies. On r²SCAN+rVV10's structures the four shares were 4, 8, 50 and 52% in HSE06-D3(BJ); 11, 10, 39 and 46% in rev-vdW-DF2; 43, 42, 41 and 53% in RPBE; 4, 5, 35 and 24% in ωB97M-V.", "Energies are electronic ones, extrapolated to no smearing, with no zero-point, thermal or entropy terms and no spin–orbit coupling. They hold for this slab and coverage, and the slab's size wasn't varied for this case.", "These are differences between minima. No barrier was calculated, nor any decomposition of the ligands, and each gas is the one written molecule, though some would condense or form larger ones."], "values": [{"quantity": "energy to take up the last ligand from its acid", "definition": "[the starting surface] + HCOOH → [the surface with 1 HCOO on its Ir atom] + 0.5 H₂", "eV": {"r²SCAN+rVV10": -1.71, "rev-vdW-DF2": -1.41, "RPBE": -0.68}, "agreement": "The 2 methods with dispersion agree on the sign, and span 0.30 eV, or 18% of r²SCAN+rVV10's value. RPBE, without dispersion, has the same sign as r²SCAN+rVV10."}, {"quantity": "energy for the atom to leave with its ligands", "definition": "[the surface with 1 HCOO on its Ir atom] → [the surface without its Ir atom] + Ir(HCOO)", "eV": {"r²SCAN+rVV10": 6.4, "rev-vdW-DF2": 6.26, "RPBE": 4.89}, "agreement": "The 2 methods with dispersion agree on the sign, and span 0.14 eV, or 2% of r²SCAN+rVV10's value. RPBE, without dispersion, has the same sign as r²SCAN+rVV10."}, {"quantity": "energy of the whole removal from this site", "definition": "[the starting surface] + HCOOH → [the surface without its Ir atom] + Ir(HCOO) + 0.5 H₂", "eV": {"r²SCAN+rVV10": 4.69, "rev-vdW-DF2": 4.86, "RPBE": 4.22}, "agreement": "The 2 methods with dispersion agree on the sign, and span 0.17 eV, or 4% of r²SCAN+rVV10's value. RPBE, without dispersion, has the same sign as r²SCAN+rVV10."}, {"quantity": "energy of the whole removal from the bulk crystal", "definition": "[one Ir atom's share of the bulk crystal] + HCOOH → Ir(HCOO) + 0.5 H₂", "eV": {"r²SCAN+rVV10": 6.83, "rev-vdW-DF2": 6.84, "RPBE": 6.01}, "agreement": "The 2 methods with dispersion agree on the sign, and span 0.01 eV, or 0% of r²SCAN+rVV10's value. RPBE, without dispersion, has the same sign as r²SCAN+rVV10."}], "notes": ["For Ir(HCOO), a form whose total moment is 2 μB smaller lies only 0.12 eV higher in r²SCAN+rVV10. The other methods didn't calculate it.", "In rev-vdW-DF2 the atoms' moments differ much from r²SCAN+rVV10's in the starting surface.", "In RPBE the atoms' moments differ much from r²SCAN+rVV10's in the starting surface."], "states": {"about": "All of these are r²SCAN+rVV10's, unless a key names another method. An atom's number is its place in the cell, and a bonded neighbour is any atom within about 1.3 times the sum of the covalent radii. Atoms' moments are Hirshfeld's. Where a molecule has no bound empty level, its LUMO is a state of its box. A d band's centre is taken from 10 eV below the Fermi level to 5 eV above. The dipole is the whole cell's, and is positive where its positive end is on top. Numbers differ from state to state. Positions are those of the reacting atom, its ligands and their bonded neighbours, or of the atoms around a vacancy, with the vacuum along +z.", "each": [{"state": "the starting surface", "formula": "Ir₇₆", "bonded_neighbours_Å": {"Ir76": "Ir64 2.47, Ir63 2.47, Ir68 2.47"}, "bonds_that_tie_it_to_the_surface_Å": {"Ir76": [2.47, 2.47, 2.47]}, "bader_charges_e": {"Ir76": -0.07}, "moments_muB": {"cell": 1.5, "Ir76": 0.87}, "work_function_eV": 5.13, "d_band_centres_from_the_fermi_level_eV": {"Ir76": -1.83}, "dipole_e_Å": 0.3, "positions_Å": "Ir63 8.08 4.66 10.39; Ir64 10.90 4.66 10.39; Ir68 9.49 7.10 10.39; Ir76 9.49 5.48 12.26"}, {"state": "the surface with 1 HCOO on its Ir atom", "formula": "Ir₇₆CHO₂", "other_starts_relaxed_by_dft_lie_higher_by_eV": [0.21, 0.24, 0.24], "bonded_neighbours_Å": {"Ir76": "O79 2.01, Ir64 2.42, Ir68 2.42, Ir69 2.50"}, "bonds_that_tie_it_to_the_surface_Å": {"Ir76": [2.42, 2.42, 2.5]}, "ligands'_bonds_to_metal_atoms_Å": ["HCOO: O77–Ir63 2.14, O79–Ir76 2.01"], "rise_from_its_starting_place_Å": -0.13, "bader_charges_e": {"Ir76": 0.24, "O77": -1.19, "O79": -1.16, "sum over the ligands": -0.56}, "work_function_eV": 5.03, "d_band_centres_from_the_fermi_level_eV": {"Ir76": -2.16}, "dipole_e_Å": 0.38, "positions_Å": "Ir63 8.13 4.69 10.40; Ir64 10.86 4.56 10.35; Ir68 9.38 7.13 10.35; Ir69 12.32 7.11 10.38; Ir76 10.76 6.21 12.12; O77 7.95 4.59 12.54; C78 8.56 4.94 13.56; O79 9.66 5.58 13.68; H80 8.09 4.67 14.52"}, {"state": "HCOOH", "formula": "CH₂O₂", "bonded_neighbours_Å": {"H1": "O2 0.97"}, "bader_charges_e": {"H1": 0.59, "O4": -1.21}}, {"state": "H₂", "formula": "H₂", "bonded_neighbours_Å": {"H1": "H2 0.74"}, "bader_charges_e": {"H1": 0.0, "H2": 0.0}}, {"state": "the surface without its Ir atom", "formula": "Ir₇₅", "work_function_eV": 5.44, "dipole_e_Å": 0.0}, {"state": "Ir(HCOO)", "formula": "IrCHO₂", "other_starts_relaxed_by_dft_lie_higher_by_eV": [0.0, 0.12], "bonded_neighbours_Å": {"Ir1": "O2 1.99, O4 2.33, C3 2.50"}, "bader_charges_e": {"Ir1": 0.48, "O2": -1.07, "O4": -1.16}, "moments_muB": {"molecule": 2.0, "Ir1": 1.84, "O4": 0.15}, "homo_lumo_gap_eV": {"r²SCAN+rVV10": 1.47}, "positions_Å": "Ir1 8.81 7.49 6.51; O2 7.37 8.53 7.40; C3 7.65 8.21 8.61; O4 8.61 7.45 8.83; H5 7.02 8.62 9.41"}]}, "run_times": ["r²SCAN+rVV10 relaxation in our DFT code, with the learned potential PET-MAD choosing the steps, 5 runs (76 to 80 atoms): 741 to 1,740 s each on 32 vCPUs (AMD EPYC, Intel Xeon).", "r²SCAN+rVV10 single point in our DFT code, with a search for lower electronic states, 5 runs (76 to 80 atoms): 895 to 1,869 s each on 32 vCPUs (AMD EPYC, Intel Xeon).", "rev-vdW-DF2 single point in our DFT code, with a search for lower electronic states (76 atoms): 478 s on 32 vCPUs (AMD EPYC).", "RPBE single point in our DFT code, with a search for lower electronic states (76 atoms): 606 s on 32 vCPUs (Intel Xeon).", "search for low forms with the learned potential PET-MAD and D3(BJ), 2 runs (75 to 80 atoms): 1,457 to 1,836 s each on 16 vCPUs (AMD EPYC).", "anneals by molecular dynamics, and relaxations with a learned potential, and not DFT, 2 runs (75 to 80 atoms): 46 to 66 s each on one shared H100.", "rev-vdW-DF2 single point in our DFT code, with a search for lower electronic states, 2 runs (75 to 80 atoms): 923 to 1,406 s each on 16 vCPUs (AMD EPYC).", "RPBE single point in our DFT code, with a search for lower electronic states, 2 runs (75 to 80 atoms): 680 to 1,094 s each on 16 vCPUs (AMD EPYC).", "search for a molecule's low forms with the learned potential OrbMol-v2, 3 runs (2 to 5 atoms): 11 to 53 s each on 8 vCPUs (AMD EPYC).", "r²SCAN+rVV10 relaxation of a molecule in our DFT code, with the learned potential OrbMol-v2 choosing the steps, 5 runs (2 to 5 atoms): 10 to 447 s each on 16 vCPUs (AMD EPYC).", "r²SCAN+rVV10 single point of a molecule in our DFT code, with a search for lower electronic states, 5 runs (2 to 5 atoms): 37 to 230 s each on 8 vCPUs (AMD EPYC).", "rev-vdW-DF2 single point of a molecule in our DFT code, with a search for lower electronic states, 3 runs (2 to 5 atoms): 16 to 109 s each on 8 vCPUs (AMD EPYC).", "RPBE single point of a molecule in our DFT code, with a search for lower electronic states, 3 runs (2 to 5 atoms): 8 to 56 s each on 8 vCPUs (AMD EPYC).", "r²SCAN+rVV10 relaxation in our DFT code, with the learned potential PET-MAD choosing the steps (75 atoms): 229 s on 16 vCPUs (AMD EPYC).", "r²SCAN+rVV10 single point in our DFT code, with a search for lower electronic states (75 atoms): 2,100 s on 16 vCPUs (AMD EPYC).", "r²SCAN+rVV10 single point of the bulk crystal in our DFT code, with a search for lower electronic states (1 atoms): 9 s on 16 vCPUs (AMD EPYC).", "rev-vdW-DF2 single point of the bulk crystal in our DFT code, with a search for lower electronic states (1 atoms): 8 s on 16 vCPUs (AMD EPYC).", "RPBE single point of the bulk crystal in our DFT code, with a search for lower electronic states (1 atoms): 6 s on 16 vCPUs (AMD EPYC)."]}